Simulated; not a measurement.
{"formula": "BiCuZrS4", "space_group": "Imma", "property": "phonon spectrum", "method": {"name": "harmonic phonons by finite displacements in r²SCAN", "program": "The DFT code for the forces and phonopy 4.13 for the interpolation, with our own scripts for the force constants and sums", "known_error": "In our tests of r²SCAN on insulators without moments, the highest optical frequency at Γ, without any longitudinal shift, was typically 1.3% from the measured one (91 crystals) and the entropy at 298 K 1.2% (62), with nine in ten within about 6 and 4%, but one soft polar mode was 30% too low."}, "notes": ["The force constants are from frozen waves at 5 distinct wavevectors, on a superlattice that is at least 15 Å across.", "The LO–TO splitting is from Born charges and ε∞ found by perturbation theory with r²SCAN.", "The sums over the modes are given whether or not the crystal survives to each temperature, and leave out anharmonicity and thermal expansion.", "An instability between the calculated wavevectors could be missed, as could a weak one to a uniform strain.", "The Debye temperature is that of a Debye spectrum with the same mean frequency, and can lie far from the usual one, which rests on the sound waves.", "The dispersion's lines are in the reciprocal axes of the conventional cell, and run from Γ up to the wave that doubles the primitive cell. A point with * is interpolated, which is least sure for the lowest branches, and can make a real mode imaginary. At ζ = 0 the longitudinal modes have their shift for that direction.", "Wavevectors q are in the reciprocal axes of the conventional cell.", "The vibrations are calculated without spin–orbit coupling, which can shift them with such heavy atoms.", "The remaining notes are on the crystal's structure and ground state.", "r²SCAN puts Cu's and Ag's filled d levels too high, so such a compound's gap is typically 0.6 to 1.1 eV too narrow, and can close."], "structure": {"cell": {"a": 7.525, "b": 7.606, "c": 10.916}, "sites": [["Bi", "4a", 0, 0, 0], ["Cu", "4e", 0, 0.25, 0.6227], ["Zr", "4c", 0.25, 0.25, 0.25], ["S", "8h", 0, 0.0115, 0.2551], ["S", "8i", 0.2327, 0.25, 0.4845]], "relaxed_in": "r²SCAN", "starting_structure": "a calculated one from the Alexandria database"}, "values": {"has_imaginary_modes": false, "highest_frequency_cm-1": 339, "optical_frequencies_at_gamma_cm-1": [40, 41, 60, 64, 78, 83, 83, 85, 93, 106, 106, 119, 142, 145, 163, 163, 170, 174, 185, 187, 200, 214, 219, 220, 222, 227, 229, 231, 242, 265, 266, 269, 283, 294, 295, 300, 316, 319, 337], "frequencies_at_zone_boundary_cm-1": {"q = (1/2, 0, 1/2)": [35, 41, 45, 59, 65, 68, 69, 76, 82, 89, 106, 112, 116, 121, 125, 140, 149, 150, 163, 163, 168, 187, 203, 209, 218, 220, 224, 227, 236, 247, 251, 256, 263, 265, 271, 278, 282, 288, 313, 316, 321, 336], "q = (0, 1/2, 1/2)": [38, 43, 54, 55, 62, 66, 76, 80, 84, 85, 95, 100, 112, 114, 118, 138, 142, 155, 163, 166, 170, 176, 184, 210, 217, 220, 227, 230, 233, 242, 250, 252, 270, 273, 274, 280, 290, 292, 292, 311, 322, 339], "q = (0, 0, 1)": [40, 50, 57, 60, 71, 72, 78, 86, 87, 90, 92, 95, 115, 120, 122, 138, 142, 147, 151, 172, 172, 184, 202, 205, 207, 218, 229, 230, 233, 245, 250, 258, 261, 270, 283, 284, 284, 293, 308, 308, 322, 328], "q = (1/2, 1/2, 0)": [49, 49, 53, 53, 72, 72, 74, 74, 83, 83, 110, 110, 116, 116, 130, 130, 155, 155, 164, 164, 182, 182, 209, 209, 217, 217, 224, 224, 243, 243, 248, 248, 270, 270, 279, 279, 286, 286, 306, 306, 324, 324]}, "dispersion_cm-1": {"(ζ, 0, 0)": {"ζ = 0": [0, 0, 0, 40, 41, 60, 64, 78, 83, 83, 85, 96, 106, 106, 119, 145, 161, 163, 170, 174, 182, 187, 200, 214, 219, 220, 222, 227, 229, 231, 242, 252, 265, 266, 269, 283, 294, 295, 309, 316, 319, 337], "ζ = 1/2*": [35, 45, 52, 56, 65, 66, 69, 76, 83, 88, 108, 108, 110, 118, 131, 134, 156, 158, 160, 175, 177, 182, 197, 201, 209, 218, 229, 233, 234, 247, 250, 255, 266, 267, 271, 279, 285, 293, 307, 312, 322, 335], "ζ = 1": [40, 50, 57, 60, 71, 72, 78, 86, 87, 90, 92, 95, 115, 120, 122, 138, 142, 147, 151, 172, 172, 184, 202, 205, 207, 218, 229, 230, 233, 245, 250, 258, 261, 270, 283, 284, 284, 293, 308, 308, 322, 328]}, "(0, ζ, 0)": {"ζ = 0": [0, 0, 0, 40, 41, 60, 66, 78, 83, 83, 85, 93, 106, 106, 128, 142, 145, 163, 163, 174, 185, 186, 200, 214, 215, 219, 220, 222, 227, 229, 231, 242, 265, 266, 269, 294, 295, 300, 307, 316, 319, 337], "ζ = 1/2*": [47, 49, 50, 57, 62, 70, 77, 80, 85, 87, 92, 94, 97, 114, 129, 139, 140, 153, 171, 171, 181, 184, 187, 192, 215, 218, 218, 232, 234, 245, 246, 256, 265, 275, 275, 281, 287, 291, 303, 312, 318, 336], "ζ = 1": [40, 50, 57, 60, 71, 72, 78, 86, 87, 90, 92, 95, 115, 120, 122, 138, 142, 147, 151, 172, 172, 184, 202, 205, 207, 218, 229, 230, 233, 245, 250, 258, 261, 270, 283, 284, 284, 293, 308, 308, 322, 328]}, "(0, 0, ζ)": {"ζ = 0": [0, 0, 0, 40, 41, 60, 64, 78, 83, 85, 85, 93, 106, 106, 119, 142, 147, 163, 163, 170, 185, 187, 200, 214, 219, 220, 222, 227, 229, 231, 240, 242, 265, 266, 269, 283, 295, 300, 302, 316, 336, 337], "ζ = 1/2*": [32, 38, 46, 51, 62, 67, 70, 82, 83, 85, 88, 94, 110, 110, 118, 142, 144, 158, 164, 170, 184, 187, 194, 194, 206, 218, 229, 232, 235, 240, 241, 253, 261, 269, 274, 286, 290, 298, 305, 311, 328, 337], "ζ = 1": [40, 50, 57, 60, 71, 72, 78, 86, 87, 90, 92, 95, 115, 120, 122, 138, 142, 147, 151, 172, 172, 184, 202, 205, 207, 218, 229, 230, 233, 245, 250, 258, 261, 270, 283, 284, 284, 293, 308, 308, 322, 328]}}, "density_of_states": {"bin_width_cm-1": 20, "percent_of_modes": [0, 1, 8, 10, 7, 8, 3, 5, 8, 6, 6, 8, 7, 8, 6, 5, 5]}, "mean_frequency_cm-1": 180, "mean_frequency_by_element_cm-1": {"Bi": 81, "Cu": 100, "Zr": 146, "S": 232}, "debye_temperature_of_the_mean_frequency_K": 344, "widest_gap_cm-1": 0, "zero_point_energy_meV_per_atom": 33.4, "vibrational_free_energy_meV_per_atom": {"50 K": 33, "100 K": 29, "200 K": 9, "298 K": -20, "600 K": -154, "1000 K": -390}, "vibrational_entropy_J_per_K_mol_atoms": {"50 K": 4.2, "100 K": 11.7, "200 K": 24.5, "298 K": 33.4, "600 K": 50.1, "1000 K": 62.7}, "isochoric_heat_capacity_J_per_K_mol_atoms": {"50 K": 7.2, "100 K": 14.9, "200 K": 21.3, "298 K": 23.1, "600 K": 24.5, "1000 K": 24.8}, "isochoric_specific_heat_at_298_K_J_per_g_K": 0.329, "mean_on_site_force_constant_N_per_m": {"Bi": 116, "Cu": 42, "Zr": 143, "S": 110}, "rms_displacement_along_one_axis_at_298_K_Å": {"Bi": 0.103, "Cu": 0.126, "Zr": 0.092, "S": 0.092}, "rms_displacement_along_one_axis_at_0_K_Å": {"Bi": 0.036, "Cu": 0.054, "Zr": 0.041, "S": 0.051}, "rms_displacement_by_axis_at_298_K_Å": {"Bi": {"a": 0.112, "b": 0.096, "c": 0.101}, "Cu": {"a": 0.115, "b": 0.144, "c": 0.116}, "Zr": {"a": 0.086, "b": 0.101, "c": 0.089}, "S": {"a": 0.09, "b": 0.095, "c": 0.09}}}, "ground_state": {"method": "r²SCAN", "program": "dft", "energy_above_hull_meV_per_atom": 17, "magnetic_order": "none"}, "notes_on_the_results": {"notes": ["The optical frequencies at Γ are without the shift of the longitudinal modes, which takes none above the highest.", "The zone's boundary is listed only where a wave doubles the cell. The softest mode there has 86% of its kinetic energy on Bi and 12% on S, and moves the atoms mostly along b. Bi moves furthest.", "The spectrum has no gap wider than 6 cm⁻¹."]}, "run_times": {"this_property": ["r²SCAN single point (14 atoms, 6×6×6 k-mesh): 28 s on 4 vCPUs (AMD EPYC).", "r²SCAN single point, 64 runs: from 20 s (14 atoms, 6×6×6 k-mesh) to 88 s (28 atoms, 108 k-points) on 16 vCPUs, summing to 52 min.", "r²SCAN DFPT permittivity and Born charges with their ground state (14 atoms, 5×5×5 k-mesh, further k-points of its own for the field's response): 58 s on 16 vCPUs (AMD EPYC).", "phonopy, phonon spectrum and thermal properties from given force constants (14 atoms): 5 s on 4 vCPUs (AMD EPYC).", "phonopy, phonon density of states from given force constants (14 atoms): 3 s on 4 vCPUs (AMD EPYC).", "phonopy, phonon dispersion from given force constants (14 atoms): 2 s on 4 vCPUs (AMD EPYC).", "Together these used 14 vCPU-hours."]}}